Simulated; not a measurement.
{"formula": "La2OSeF2", "space_group": "R-3m", "property": "point defect", "of": {"defect": "Br on Se's site"}, "method": {"name": "r²SCAN supercell at one k-point, searched from several starting structures in PBEsol, corrected for its size, and set against HSE06's band edges", "program": "VASP 6.6.1, with our DFT code for the band edges and the permittivity, and pydefect 0.10.1 for the correction", "known_error": "Twenty donors' levels were 0.15 eV from measured ones on average, but the seven deeper than 0.1 eV were 0.4 off and the worst 1.4; formation energies were 0.5 eV off for Schottky and Frenkel pairs, nearly all in halides, and a like calculation of neutral oxygen vacancies was 0.8 eV off."}, "notes": ["Charges from +1 to −1 were calculated, in a supercell of 84 atoms whose images lie 11.0 Å apart. There, at one mean-value k-point, away from Γ, VASP relaxed ten defect structures with PBEsol, and then, with r²SCAN, the best at each charge that the defect held. A relaxation stops, often at its first step in the second functional, once it is predicted to gain under 4 meV more in the first or 8 meV in the second, and that gain is counted. One that runs out of steps may have up to 50 meV left. The size correction (after Kumagai and Oba) uses a static permittivity of 15.7 to 15.9 by axis.", "The remaining notes are on the crystal's structure and ground state.", "The gap in r²SCAN is typically 20 to 30% too narrow, by our tests."], "caution": "Some of these results are doubtful; see the notes after them.", "values": {"host_band_gap_eV": 3.76, "stable_charges": [1, 0], "further_charges_may_be_stable": true, "transition_levels": [{"charges": "+1/0", "above_valence_band_eV": null, "below_conduction_band_eV": null}], "formation_energy_with_fermi_level_at_valence_band_top_eV": {"+1": -2.28, "0": null}, "formation_energy_with_fermi_level_in_mid_gap_eV": -0.4, "growth_for_these_energies": {"favours_the_defect": "most", "chemical_potentials_from_elements_at_0_K_eV": {"Br": -3.0, "Se": -3.22}, "in_equilibrium_with": ["solid La₂SeF₄ (structure by analogy)", "solid La₂O₂Se from the Materials Project", "solid LaSe from the Materials Project", "solid LaOBr from the Materials Project", "solid LaOF from the Materials Project"]}}, "structure": {"cell": {"a": 4.154, "c": 44.643}, "sites": [["La", "6c", 0, 0, 0.1332], ["La", "6c", 0, 0, 0.2934], ["O", "6c", 0, 0, 0.1862], ["Se", "6c", 0, 0, 0.4207], ["F", "6c", 0, 0, 0.0358], ["F", "6c", 0, 0, 0.348]], "relaxed_in": "r²SCAN", "starting_structure": "a calculated one from the Open Quantum Materials Database"}, "ground_state": {"method": "r²SCAN", "program": "our DFT code", "energy_above_hull_meV_per_atom": 16, "magnetic_order": "none"}, "notes_on_the_results": {"notes": ["Aligned by the mean electrostatic potential, HSE06's valence-band top lies 0.31 eV below r²SCAN's, and its conduction-band bottom 0.37 eV above r²SCAN's, whose gap is 3.08 eV with the supercell's settings. Unless it is said below, a deep level stays put while those edges move, so its depth changes by that edge's shift.", "The level (+1/0) isn't settled: at a charge of 0, the search for a trapped electron found only one that has at most a quarter of its orbital on any one atom, and whose depth this method can't give. It isn't known whether the defect can turn negative.", "At a charge of +1, it has 6 La at 3.23 to 3.30 Å, 4 F at 3.24 Å and 3 O at 3.55 Å, where Se had 6 La at 3.15 to 3.20 Å, 4 F at 3.24 to 3.32 Å and 3 O at 3.59 Å.", "These energies put the crystal 2 meV per atom above its competing phases of other formulas, which is within the functional's error, so it is taken as level with them, which narrows the chemical potentials' range or fixes them.", "Much of the conduction-band bottom lies on La, whose 4f levels r²SCAN misplaces, so the defect's levels are less sure than usual. At a charge of −1 the extra electrons spread widely from each of the search's usual starting structures that settled in PBEsol, whose conduction band lies too low. A DX centre isn't ruled out.", "These further numbers aren't settled. A state at a charge of 0 isn't counted, since a carrier might trap itself more deeply. If it is counted, then by r²SCAN's own states, at +1, 0 and −1, (+1/0) lies 0.62 eV below the conduction-band bottom. At a charge of 0 the search for a trapped electron found one that is bound by 0.60 eV, but only 14% of it lies on its leading atom. The distortion that traps the electron costs 0.75 eV, so that its light would peak at 2.41 eV.", "These numbers aren't settled, and are only for information. With the Fermi level at the valence-band top, the formation energy came out at 1.40 eV or less at a charge of 0. A bound isn't a run's energy, but that of the next charge with a weakly bound carrier added.", "Br₂, F₂ and O₂ are taken as no richer than at 1000 K and 1 bar, and all else is at 0 K. With the Fermi level less than 2.28 eV above the valence-band top its energy is below zero, so it would form until it had pushed the Fermi level back.", "Only the nearest neighbours are listed, so longer bonds may be left out. HSE06 often makes so wide a gap too narrow, by a few tenths of an eV or, in the widest, by over 2 eV, so levels may lie further from one edge or both than is given, and one just inside the true gap may be missed. The edges' error also passes into the formation energies of charged states, and of those with a shallow or localised carrier.", "The remaining notes are on the crystal's structure and ground state.", "The crystal lies 16 meV per atom above another structure of this formula, one from OQMD in space group P6_3/m."]}, "run_times": {"this_property": ["Our DFT code, r²SCAN single point (12 atoms, 49 k-points): 5 s on 4 vCPUs (AMD EPYC).", "Our DFT code, HSE06 single point with band energies (12 atoms, 25 k-points, bands at 3 k-points): 45 s on 16 vCPUs (AMD EPYC).", "Our DFT code, r²SCAN single point with band energies (12 atoms, 100 k-points, bands at 4 k-points): 11 s on 4 vCPUs (AMD EPYC).", "Our DFT code, r²SCAN DFPT Γ-point phonons, permittivity and Born charges with their ground state (12 atoms, 49 k-points, further k-points of its own for the field's response): 29 s on 16 vCPUs (AMD EPYC).", "pydefect, finite-size charge corrections, 16 runs: 2 to 4 s each on 4 vCPUs, summing to 38 s.", "Its runs, timed or not, include those on the perfect crystal, and any on an element, but not those behind its hull of competing phases."]}}